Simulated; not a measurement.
{"formula": "Rb2NaAlF6", "space_group": "Fm-3m", "property": "effective masses", "method": {"name": "r²SCAN without spin–orbit coupling or phonons, as the bare bands' conductivity masses, averaged over each edge's carriers at 300 K", "program": "The DFT code and BoltzTraP2 26.3.1", "known_error": "We have no test on bands as narrow as its holes', whose masses depend strongly on the functional, and whose real carriers often hop as small polarons, while in our tests the electrons' masses of 12 semiconductors were 8% off HSE06's."}, "notes": ["The distance to the next band is the least at one k-point, among the states within 0.1 eV of the edge.", "The remaining notes are on the crystal's structure and ground state.", "The gap of a halide in r²SCAN is typically 25 to 35% too narrow, by our tests."], "values": {"electron_mass_mₑ": 0.5, "electron_density_of_states_mass_mₑ": 0.5, "effective_density_of_conduction_states_at_300_K_per_cm3": 8.8e+18, "conduction_bottom_at": "Γ", "distance_to_the_next_conduction_band_eV": 2.23, "hole_mass_mₑ": 7.0, "hole_density_of_states_mass_mₑ": 20, "effective_density_of_valence_states_at_300_K_per_cm3": 2.3e+21, "valence_top_at": "Γ", "distance_to_the_next_valence_band_eV": 0.0}, "structure": {"cell": {"a": 8.271}, "sites": [["Rb", "8c", 0.25, 0.25, 0.25], ["Na", "4a", 0, 0, 0], ["Al", "4b", 0.5, 0.5, 0.5], ["F", "24e", 0.2794, 0, 0]], "relaxed_in": "r²SCAN", "starting_structure": "a calculated one from the Materials Project"}, "ground_state": {"method": "r²SCAN", "program": "dft", "energy_above_hull_meV_per_atom": 0, "magnetic_order": "none"}, "notes_on_the_results": {"notes": ["Three bands meet at the valence top."]}, "run_times": {"this_property": ["r²SCAN single point with band energies, 5 runs (10 atoms, 4×4×4 k-mesh): from 5 s (bands at 2 k-points) to 12 s (bands at 109 k-points) on 4 vCPUs (AMD EPYC), summing to 37 s.", "r²SCAN single point with band energies, 2 runs (10 atoms, 4×4×4 k-mesh, bands at 320 k-points): 5 to 7 s each on 16 vCPUs (AMD EPYC).", "BoltzTraP2, band interpolation and Boltzmann transport (10 atoms, 7 bands, 153 irreducible k-points): 10 s on 4 vCPUs (AMD EPYC).", "Together these used 6.3 vCPU-minutes."]}}